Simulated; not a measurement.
{"formula": "Nb2CoAs", "space_group": "P2_1/m", "property": "magnetic ground state among collinear orders", "method": {"name": "r²SCAN", "program": "dft", "known_error": "On metals of V to Ni other than oxides and halides in our tests, it told rightly whether a magnet has a net moment or is an antiferromagnet in 82 of 96, made strong magnets' net moments 14% too large on average, and gave moments to 13 of 22 that have no magnetic order. Its competing phases and elements may have used any of our builds. Put on one zero, their energies agreed within 0.13 meV per atom in nine of ten, but about one magnetic run in fifty ended in another state."}, "notes": ["The moments are spins alone, and a site's is that within a sphere whose radius is about 0.4 of its atom's shortest bond.", "A label such as Nb1 counts that element's sites, in the structure's order.", "r²SCAN puts the magnetic metals Cr, Fe and Co too low in energy beside many of their compounds, so one that has been made can seem unstable, most of all where that element is among its competing phases.", "Plain r²SCAN's moments in the antiferromagnetic metals that we tested were about right where the measured ones are large, but 1 to 2 μB too high where those are about 2 μB or less. Plain r²SCAN also gives moments, small or large, to many metals that have no magnetic order."], "caution": "Some of these results are doubtful; see the notes after them.", "structure": {"cell": {"a": 5.067, "b": 3.624, "c": 7.179, "beta": 110.29}, "sites": [["Nb", "2e", 0.2066, 0.25, 0.4193], ["Nb", "2e", 0.738, 0.25, 0.9356], ["Co", "2e", 0.1317, 0.25, 0.7946], ["As", "2e", 0.6298, 0.25, 0.288]], "relaxed_in": "r²SCAN", "starting_structure": "a calculated one from the Alexandria database"}, "values": {"magnetic_order": "antiferromagnetic", "kind_of_order_is_decided_in_this_method": false, "net_moment_μB_per_formula_unit": 0.0, "site_moments_μB": {"Nb1": [0.05, -0.05, 0.02, -0.02], "Nb2": [0.09, -0.09, 0.06, -0.06], "Co": [1.07, -1.07, 0.96, -0.96]}, "list_of_orders": [{"order": "parallel spins", "energy_meV_per_magnetic_atom": 0}, {"order": "the ground state's order (spins opposed in half of the Co–Co pairs at 3.62 Å, 1/4 at 4.25 Å, 1/4 at 4.38 Å and half at 7.17 Å)", "energy_meV_per_magnetic_atom": 1.3}, {"order": "spins opposed in half of the Co–Co pairs at 3.62 Å, 1/4 at 4.25 Å, 3/4 at 4.38 Å and half at 7.17 Å", "energy_meV_per_magnetic_atom": 4.2}, {"order": "spins opposed in all of the Co–Co pairs at 3.62 Å, half at 4.25 Å, half at 4.38 Å and none at 7.17 Å", "energy_meV_per_magnetic_atom": 7.0}]}, "ground_state": {"method": "r²SCAN", "program": "dft", "energy_above_hull_meV_per_atom": 34}, "notes_on_the_results": {"notes": ["By their coarse meshes of k-points, the list's energies can be several meV off.", "The magnetic order is undecided, since the lowest states are too close to rank with confidence. One of them has a net moment of 0.9 μB per formula unit, and the values are for another. Spins are opposed in half of the Co–Co pairs at 3.62 Å and in 1/4 at 4.06 Å. The spins form (011) layers 3.2 Å apart, two up and two down.", "This is the lowest state found from 15 collinear starts. The list's distances and energies, per Co, are from rougher runs with fewer k-points, on the structure relaxed from parallel spins. With the two compared states relaxed and with the full k-points, this state lies 2.7 meV per Co below parallel spins. The list leaves out further states, from +7.4 up.", "By our own fit to the orders' energies, the couplings compete. So a non-collinear order, which this search leaves out, may be lower.", "In its magnetic order, a distortion shifts atoms by up to 0.03 Å, which is averaged out in the structure that is given."]}}